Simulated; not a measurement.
{"formula": "EuUI6", "space_group": "C2/c", "property": "surface energy and work function", "of": {"face": "(0 1 0)", "termination": "2 I, with EuUI4 at 2.16 Å beneath it as cut"}, "method": {"name": "r²SCAN+rVV10 on a slab", "program": "dft", "known_error": "In our r²SCAN tests on four faces of Fe and Ni, work functions were 0.25 to 1.0 eV too low, and Fe's mean surface energy matched measurement; other magnets' are untested."}, "notes": ["The slab was started in the crystal's magnetic order, and no other was tried at the face.", "Its f electrons can settle in other orbitals than the crystal's, which isn't checked directly. In our tests that moved a metal's surface energy by about 0.1 J/m², and made an oxide's far too high.", "The surface stress is rough: in our test on one face of a metal, it went from 0.8 to 1.9 N/m with the mesh and the thickness.", "Layers, chains or molecules can stay where the learned potential left them, with forces under the limit, so the outer atoms' moves are unsure.", "The moments are sizes, for each element's outermost atoms, however deep those lie. Each is within a sphere whose radius is about 0.4 of its atom's shortest bond, so a change in that bond at the face changes the value by that alone.", "The cut parts a slightly buckled plane of atoms, and a face that ends in the whole plane can have very different values.", "The cut breaks 3.7 Eu–I (3.19 Å) bonds per nm², for the two new faces together.", "The slab is bare and stoichiometric. A learned potential (PET-OMat) chose its cut and starting positions, from which r²SCAN+rVV10 relaxed it, with its middle held. A reconstruction may have been missed, and no other thickness was tried.", "The values leave out spin–orbit coupling.", "The remaining notes are on the crystal's structure and ground state.", "r²SCAN can make the volume of a compound of divalent Eu 5% too small.", "A partly filled 5f shell has several states in r²SCAN, and a calculation can end in one that is up to 0.1 eV per atom above the lowest, with another gap and another ranking of the magnetic orders.", "The ground state's moments on uranium are the spins alone, without the orbital moments that spin–orbit coupling brings. The real moments on uranium, and their order, may be quite different, or they may vanish.", "The ground state's band edges weren't searched for again with spin–orbit coupling, so its gap with that may be too wide. The ground state's two gaps alone don't show whether spin–orbit coupling has inverted the bands.", "r²SCAN+rVV10 can choose the wrong magnetic order, or give one to a crystal that really has none."], "caution": "The crystal's structure or ground state is in some doubt; see the notes after the results.", "structure": {"cell": {"a": 7.745, "b": 13.294, "c": 14.244, "beta": 100.21}, "sites": [["Eu", "4e", 0, 0.0809, 0.25], ["U", "4e", 0, 0.4162, 0.25], ["I", "8f", 0.1148, 0.2564, 0.1217], ["I", "8f", 0.1169, 0.4221, 0.6249], ["I", "8f", 0.1384, 0.0842, 0.6214]], "relaxed_in": "r²SCAN+rVV10", "starting_structure": "a calculated one from the Open Quantum Materials Database", "slab": {"atoms": 32, "thickness_A": 13.3, "surface_cell": {"a": 7.74, "b": 14.24, "gamma": 100.2}}}, "values": {"surface_energy_J_per_m2": 0.28, "work_function_eV": 5.54, "tensile_surface_stress_averaged_over_directions_N_per_m": -0.1, "outer_atoms_move_out_from_slab_middle_A": {"I": -0.03}, "moment_within_spheres_of_topmost_atoms_μB": {"Eu": 6.82, "U": 2.03}, "their_moment_within_spheres_in_the_crystal_μB": {"Eu": 6.73, "U": 2.26}}, "ground_state": {"method": "r²SCAN+rVV10", "program": "dft", "energy_above_hull_meV_per_atom": 0, "magnetic_order": "ferromagnetic", "kind_of_order_is_decided_in_this_method": false}, "notes_on_the_results": {"notes": ["The remaining notes are on the crystal's structure and ground state.", "The magnetic order is undecided, since the lowest states are too close to rank with confidence.", "r²SCAN puts europium's filled 4f states too high, so the real gap may be much wider than r²SCAN's. r²SCAN puts the filled 5f levels of uranium too high and the empty ones too low, so the real gap may be much wider than r²SCAN's, as it was by 1.5 to 2 eV in our tests of three dioxides."]}, "run_times": {"this_property": ["The learned potential PET-OMat, first guess at the structure, which DFT may not use (16 atoms): 11 s on 4 vCPUs (AMD EPYC).", "The learned potential PET-OMat, screening and relaxations of candidate slabs, 3 runs (at most 96 atoms): from 60 s (1 face) to 11 min (17 faces) on 16 vCPUs (AMD EPYC), summing to 14 min.", "r²SCAN+rVV10 relaxation in a fixed cell, 3 runs (spin-polarised, cell with vacuum): from 2.1 min (16 atoms, 25 k-points, 5 steps) to 25 min (32 atoms, 15 k-points, 19 steps) on 16 vCPUs (Intel Xeon), summing to 32 min.", "r²SCAN+rVV10 single point, 6 runs (spin-polarised): from 4.0 min (16 atoms, 56 k-points, cell with vacuum) to 12 min (32 atoms, 28 k-points, cell with vacuum) on 16 vCPUs, summing to 47 min.", "r²SCAN+rVV10 single point with band energies (16 atoms, 56 k-points, bands at 20 k-points, spin-polarised, cell with vacuum): 4.1 min on 16 vCPUs (Intel Xeon).", "Together these used 26 vCPU-hours.", "These runs were for 3 cuts of its faces together."]}}